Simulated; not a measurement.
{"formula": "K6CdO4", "space_group": "P6_3mc", "property": "spin–orbit splittings at the band edges", "method": {"name": "r²SCAN with spin–orbit coupling", "program": "dft", "known_error": "In our tests on 11 semiconductors with no atom heavier than tellurium, r²SCAN's split-off energies were typically 5% under the measured ones (in Carrier and Wei, arXiv:cond-mat/0403409), while its gaps are usually too narrow, and its spin splittings have had only one test against measurement (Sakano et al., arXiv:1205.3005)."}, "notes": ["The bands, and so the gap, were made self-consistent with spin–orbit coupling, with no atom moved.", "Coordinates of k are in the reciprocal axes of the conventional cell.", "The remaining notes are on the crystal's structure and ground state.", "The gap of an oxide of Zn, Cd, In or tetravalent Sn in r²SCAN is often half the real one."], "values": {"r²SCAN_gap_without_the_coupling_eV": 2.16, "r²SCAN_gap_with_the_coupling_eV": 2.15, "valence_top_at": "near k = (0.17, 0, 0)", "conduction_bottom_at": "Γ", "valence_spin_splitting_meV": 10, "conduction_spin_splitting_meV": 0, "conduction_spin_splitting_coefficient_α_eV_Å": "under 0.05"}, "structure": {"cell": {"a": 8.659, "c": 6.617}, "sites": [["K", "6c", 0.1439, 0.8561, 0], ["K", "6c", 0.4634, 0.5366, 0.3311], ["Cd", "2b", "1/3", "2/3", 0.7214], ["O", "2b", "1/3", "2/3", 0.0544], ["O", "6c", 0.192, 0.808, 0.61]], "relaxed_in": "r²SCAN", "starting_structure": "a calculated one from the Materials Project"}, "ground_state": {"method": "r²SCAN", "program": "dft", "energy_above_hull_meV_per_atom": 0, "magnetic_order": "none"}, "notes_on_the_results": {"notes": ["Without the coupling, neither edge is a threefold level that lies clear of the other bands, so no split-off energy is given.", "Spins at the valence edge: the band's two branches lie 10 meV apart. The edge lies 0.140 Å⁻¹ from Γ, where time reversal makes them meet, and 14 meV higher than the band there. That is more than the splitting, so the edge has been moved by something else, and no linear coefficient describes it. Close to Γ the band's branches part by 2αk, with α of 0.19 eV Å across [0 0 1] and next to nothing along it, which doesn't count as the edge's.", "Spins at the conduction edge: the band's two branches lie within 1 meV of each other. Near Γ they have no splitting that is linear in k, or one with a coefficient under 0.05 eV Å."]}, "run_times": {"this_property": ["r²SCAN+SOC single point with band energies (22 atoms, 36 k-points, with a search for the band edges over many further k-points): 95 s on 16 vCPUs (AMD EPYC)."]}}